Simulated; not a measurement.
{"formula": "Fe2Te4O11", "space_group": "P2_1/c", "property": "a calculation that gave no result", "of": {"calculation": "the analysis of the shells"}, "method": {"name": "the analysis of the shells, for the crystal as relaxed in r²SCAN+U (U = 2.5 eV on Fe)", "program": "dft"}, "notes": ["The remaining notes are on the crystal's structure and ground state.", "In our tests on oxides, the gap in r²SCAN with a U missed measured ones by 0.5 eV on average, and was about as often too wide as too narrow.", "r²SCAN+U can choose the wrong magnetic order, or give one to a crystal that really has none."], "structure": {"cell": {"a": 11.861, "b": 6.981, "c": 14.198, "beta": 123.17}, "sites": [["Fe", "4e", 0.1143, 0.2462, 0.3714], ["Fe", "4e", 0.285, 0.5451, 0.5986], ["Te", "4e", 0.0025, 0.2409, 0.523], ["Te", "4e", 0.2284, 0.7005, 0.3364], ["Te", "4e", 0.3753, 0.2048, 0.3653], ["Te", "4e", 0.3991, 0.1018, 0.6469], ["O", "4e", 0.0451, 0.7437, 0.2721], ["O", "4e", 0.0701, 0.0625, 0.4607], ["O", "4e", 0.0947, 0.0804, 0.9734], ["O", "4e", 0.164, 0.7231, 0.6134], ["O", "4e", 0.2063, 0.0756, 0.8228], ["O", "4e", 0.2431, 0.0653, 0.3722], ["O", "4e", 0.278, 0.7094, 0.4853], ["O", "4e", 0.2933, 0.1791, 0.2071], ["O", "4e", 0.3653, 0.1732, 0.0632], ["O", "4e", 0.4553, 0.6767, 0.7096], ["O", "4e", 0.4744, 0.5374, 0.8951]], "relaxed_in": "r²SCAN+U (U = 2.5 eV on Fe)", "starting_structure": "a measured one from the Crystallography Open Database"}, "ground_state": {"method": "r²SCAN+U", "program": "dft", "energy_above_hull_meV_per_atom": 0, "magnetic_order": "antiferromagnetic"}, "notes_on_the_results": {"notes": ["The DFT code has no result, since this run didn't finish."]}, "run_times": {"this_calculation": ["r²SCAN+U single point with density of states, out of memory (136 atoms, 36 k-points, 96-point k-mesh for the density of states, spin-polarised): 11 min on 32 vCPUs (Intel Xeon)."]}}